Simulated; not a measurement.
{"formula": "YScPtCu", "space_group": "Amm2", "property": "Bader charges", "method": {"name": "r²SCAN, with Bader's analysis of the density", "program": "our DFT code", "known_error": "In our tests on over 100 crystals, our DFT code's and VASP's mean charges of an element differed by 0.01 e in the median, and by about 0.3 e at most, in perchlorates, where our DFT code's match a calculation with all the electrons."}, "notes": ["A Bader charge is not an oxidation state: in a salt it's usually smaller, and in an alloy it also counts how the atoms share the space.", "Our own script averages the atoms' charges, and gives any maximum of the density on a bond between two like atoms of a non-metal or metalloid to those atoms.", "Electrons between the atoms, as in an electride, count as an atom's unless the density has a maximum there.", "The values leave out spin–orbit coupling."], "structure": {"cell": {"a": 4.266, "b": 3.624, "c": 10.371}, "sites": [["Y", "2a", 0, 0, 0], ["Sc", "2b", 0.5, 0, 0.2801], ["Pt", "2a", 0, 0, 0.7237], ["Cu", "2b", 0.5, 0, 0.5679]], "relaxed_in": "r²SCAN", "starting_structure": "a calculated one from the Alexandria database"}, "values": {"mean_charges_e": {"Y": 1.63, "Sc": 1.58, "Pt": -2.03, "Cu": -1.18}, "mean_basin_volumes_Å3": {"Y": 15.8, "Sc": 12.1, "Pt": 29.8, "Cu": 22.5}}, "ground_state": {"method": "r²SCAN", "program": "our DFT code", "energy_above_hull_meV_per_atom": 55, "magnetic_order": "none"}, "run_times": {"this_property": ["Our DFT code, r²SCAN single point with Bader charges (4 atoms, 2,560 k-points): 40 s on 4 vCPUs (AMD EPYC)."]}}